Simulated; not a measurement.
{"formula": "EuMgGa3", "space_group": "I-4m2", "property": "magnetic ground state among collinear orders", "method": {"name": "r²SCAN", "program": "dft", "known_error": "On compounds whose moments are Eu's in our tests, it told rightly whether a magnet has a net moment or is an antiferromagnet in 40 of 65, gave a net moment to 25 of the 51 antiferromagnets, and gave moments to all 6 that have no magnetic order. Its competing phases and elements may have used any of our builds. Put on one zero, their energies agreed within 0.13 meV per atom in nine of ten, but about one magnetic run in fifty ended in another state."}, "notes": ["The moments are spins alone, and a site's is that within a sphere whose radius is about 0.4 of its atom's shortest bond.", "The polarisation is averaged over about 0.1 eV.", "Eu's filled 4f levels lie too high, and can add states of one spin at the Fermi level, so the polarisation may be far too large.", "r²SCAN puts Eu's filled 4f levels too high, which narrows the gap of a compound of divalent Eu or closes it, and its volume can be 5% too small.", "r²SCAN can choose the wrong magnetic order in a metal."], "caution": "Some of these results are doubtful; see the notes after them.", "structure": {"cell": {"a": 4.306, "c": 11.328}, "sites": [["Eu", "2a", 0, 0, 0], ["Mg", "2c", 0, 0.5, 0.25], ["Ga", "2d", 0, 0.5, 0.75], ["Ga", "4e", 0, 0, 0.3905]], "relaxed_in": "r²SCAN", "starting_structure": "a calculated one from the Materials Project"}, "values": {"magnetic_order": "ferromagnetic", "kind_of_order_is_decided_in_this_method": false, "net_moment_μB_per_formula_unit": 6.99, "magnetisation_T": 0.78, "site_moments_μB": {"Eu": 6.83}, "spin_polarisation_at_fermi_level_percent": 22, "list_of_orders": [{"order": "parallel spins", "energy_meV_per_magnetic_atom": 0}, {"order": "spins opposed in half of the Eu–Eu pairs at 4.31 Å and half at 6.43 Å", "energy_meV_per_magnetic_atom": 1.3}, {"order": "spins opposed in all of the Eu–Eu pairs at 4.31 Å and half at 6.43 Å", "energy_meV_per_magnetic_atom": 1.4}, {"order": "spins opposed in none of the Eu–Eu pairs at 4.31 Å and all at 6.43 Å", "energy_meV_per_magnetic_atom": 6.6}]}, "ground_state": {"method": "r²SCAN", "program": "dft", "energy_above_hull_meV_per_atom": 0}, "notes_on_the_results": {"notes": ["By their coarse meshes of k-points, the list's energies can be several meV off.", "The magnetic order is undecided, since the lowest states are too close to rank with confidence. One of them has opposed spins and no net moment, and the values are for another.", "This is the lowest state found from four collinear starts. The list's distances and energies, per Eu, are from rougher runs with fewer k-points, on the structure relaxed from parallel spins. With the two compared states relaxed and with the full k-points, the best other state lies 3.4 meV per Eu higher."]}}